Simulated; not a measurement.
{"formula": "SrMgF4", "space_group": "I4_1/a", "property": "refractive index and optical absorption", "method": {"name": "r²SCAN by independent particles, moved to HSE06's gap, without excitons, local fields, phonons or spin–orbit coupling", "program": "dft", "known_error": "In our tests on 54 crystals with direct gaps over 1.2 eV, it missed the refractive index measured below the gap by 3% on average, while Abbe numbers were about a quarter too high, and absorption near the edge was often only half the measured."}, "notes": ["The onsets rest on HSE06's gap, which is too narrow in such halides, and leave out excitons, which lower a real edge and so take back part of that error. In our tests on five, that gap lay from 1.5 eV under the measured edge of absorption to 0.3 above it.", "The remaining notes are on the crystal's structure and ground state.", "The gap of a halide in r²SCAN is typically 25 to 35% too narrow, by our tests."], "caution": "The crystal's structure or ground state is in some doubt; see the notes after the results.", "values": {"refractive_index_at_long_wavelengths": 1.42, "electronic_permittivity": 2.0, "refractive_index_at_589_nm": 1.42, "birefringence_at_long_wavelengths": 0.002, "birefringence_at_589_nm": 0.002, "abbe_number": 110, "onset_of_direct_absorption_at_1_per_μm_eV": 9.09, "onset_above_band_gap_eV": 0.03, "onset_of_direct_absorption_at_10_per_μm_eV": 9.65, "direct_absorption_at_589_nm_per_μm": 0, "efficiency_of_an_ideal_solar_cell_0.5_μm_thick_by_direct_absorption_percent": 0.0}, "structure": {"origin_choice": 2, "cell": {"a": 5.425, "c": 11.527}, "sites": [["Sr", "4a", 0, 0.25, 0.125], ["Mg", "4b", 0, 0.25, 0.625], ["F", "16f", 0.166, 0.0026, 0.7108]], "relaxed_in": "r²SCAN", "starting_structure": "a calculated one from the Alexandria database"}, "ground_state": {"method": "r²SCAN", "program": "dft", "energy_above_hull_meV_per_atom": 65, "magnetic_order": "none"}, "notes_on_the_results": {"notes": ["Every transition is moved up by 1.39 eV, which makes the least direct gap 9.07 eV, as in HSE06. That is also its band gap, to within 0.02 eV.", "The transition across r²SCAN's least direct gap, at Γ, is allowed: its Kane energy 2|p|²/m is 2.84 eV, as a mean over polarisations (4.3 across c and 0.00 along c). That is summed over the 2 transitions within about 0.03 eV of the lowest. Another strong transition lies only 0.07 eV higher, and isn't counted.", "The polarisations' onsets lie close together: their spread, from where one reaches 1 per μm to where all do, is 0.06 eV.", "Up to 16 eV, the mean ε₂, smoothed by 0.1 eV, has a peak of 2.5 at 14.3 eV.", "The remaining notes are on the crystal's structure and ground state.", "Another structure of this formula, a measured one (COD 2012071) in space group P2_1, lies 49 meV per atom below the crystal."]}, "run_times": {"this_property": ["HSE06 single point with band energies (12 atoms, 32 k-points, bands at 3 k-points): 9 s on 16 vCPUs (AMD EPYC).", "r²SCAN single point with independent-particle optics (12 atoms, 5×5×5 k-mesh, 103 bands, k·p interpolation between the k-points): 60 s on 4 vCPUs (Intel Xeon).", "r²SCAN single point with independent-particle optics (12 atoms, 5×5×5 k-mesh, 1 k-point for the optics, 40 empty bands): 20 s on 4 vCPUs (Intel Xeon).", "Together these used 7.7 vCPU-minutes."]}}